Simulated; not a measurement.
{"formula": "Li4GeO4", "space_group": "Cmcm", "property": "point defect", "of": {"defect": "Li vacancy", "site": ["Li", "8g", 0.1474, 0.2721, 0.25]}, "method": {"name": "HSE06 supercell at one k-point, with the atoms held where r²SCAN left them after a search in PBEsol, and corrected for its size", "program": "VASP 6.6.1, with our DFT code for the band gap and the permittivities, and pydefect 0.10.1 for the correction", "known_error": "This sort of defect wasn't checked systematically, but donors' levels deeper than 0.1 eV were 0.3 eV from measured ones on average, and anion vacancies' 0.5 eV; it binds localised holes less deeply than our study in r²SCAN, by up to 2 eV in the widest gaps."}, "notes": ["Charges from +1 to −1 were calculated, in a supercell of 72 atoms whose images lie 9.5 Å apart. There, at one mean-value k-point, away from Γ, VASP relaxed nine defect structures with PBEsol, and then, with r²SCAN, the best at each charge that the defect held. A relaxation stops, often at its first step in the second functional, once it is predicted to gain under 4 meV more in the first or 8 meV in the second, and that gain is counted. One that runs out of steps may have up to 50 meV left. The size correction (after Kumagai and Oba) uses a static permittivity of 6.5 to 7.4 by axis. Of two sites it is on the one that is lowest at a charge of −1, by 0.84 eV in PBEsol. Its other charges were started only there, and on another site its levels may differ.", "Only the nearest neighbours are listed, so longer bonds may be left out.", "The remaining notes are on the crystal's structure and ground state.", "The gap in r²SCAN is typically 20 to 30% too narrow, by our tests."], "caution": "Some of these results are doubtful; see the notes after them.", "structure": {"cell": {"a": 7.754, "b": 7.307, "c": 6.038}, "sites": [["Li", "8e", 0.1612, 0, 0], ["Li", "8g", 0.1474, 0.2721, 0.25], ["Ge", "4c", 0, 0.6601, 0.25], ["O", "8f", 0, 0.2042, 0.5067], ["O", "8g", 0.1951, 0.5366, 0.25]], "relaxed_in": "r²SCAN", "starting_structure": "a measured one from the Crystallography Open Database"}, "values": {"host_band_gap_eV": 6.19, "stable_charges": [0, -1], "further_charges_may_be_stable": true, "transition_levels": [{"charges": "0/-1", "above_valence_band_eV": 0.73, "below_conduction_band_eV": 5.47}]}, "ground_state": {"method": "r²SCAN", "program": "our DFT code", "energy_above_hull_meV_per_atom": 0, "magnetic_order": "none"}, "notes_on_the_results": {"notes": ["VASP then ran HSE06 on two of the defect's structures and on the perfect cell, with the atoms held. Those are the states that were stable in r²SCAN or might become so, and the hybrid hasn't tested any other charge. The valence-band top is the perfect cell's highest level, moved by r²SCAN's step from its k-point to the true top, and the gap of 6.2 eV is HSE06's by our DFT code.", "As the Fermi level rises through the gap, the defect's charge goes from 0 to −1. (0/−1) lies 0.73 eV above the valence-band top and 5.47 eV below the conduction-band bottom. No positive state was found to be stable in the gap (but no starting structure put a second hole into the first one's distortion).", "Counting from the valence-band top, the study from r²SCAN's energies, in the same gap, has (0/−1) at 1.52 eV. That study's energy at a charge of 0 isn't plain r²SCAN's, whose self-interaction tends to spread a carrier. The trapped hole's energy is taken from its orbital, as calculated in the same structure without that carrier.", "At a charge of −1, one Li atom nearby moves 1.2 Å, to lie between two empty sites, and then has 4 O at 1.89 to 2.21 Å. At a charge of 0, with one unpaired electron and 68% of the atoms' spin on one O, one Li atom nearby moves 1.1 Å, to lie between two empty sites, and then has 4 O at 1.89 to 2.22 Å.", "With self-interaction taken out, the study in r²SCAN traps a hole 1.52 eV from the valence-band top, at a charge of 0. Methods can differ by half an eV or more on such a carrier, even on one structure.", "The study in r²SCAN has these doubts, which the hybrid hasn't tested. With the Fermi level at the valence-band top, Ge on Li's site and a distant vacancy of Ge together cost 1.0 eV less, so there this vacancy may turn into such a pair.", "HSE06 often makes so wide a gap too narrow, by a few tenths of an eV or, in the widest, by over 2 eV, so levels may lie further from one edge or both than is given, and one just inside the true gap may be missed.", "The remaining notes are on the crystal's structure and ground state.", "Learned potentials relaxed some other structures of this formula and put them higher, and DFT didn't calculate them, so one may still be lower."]}, "run_times": {"this_property": ["Our DFT code, r²SCAN single point (18 atoms, 60 k-points): 8 s on 4 vCPUs (Intel Xeon 6975P-C).", "Our DFT code, HSE06 single point (18 atoms, 32 k-points): 9 s on 16 vCPUs (AMD EPYC 9R45).", "Our DFT code, r²SCAN single point with band energies (18 atoms, 108 k-points, bands at 4 k-points): 9 s on 4 vCPUs (Intel Xeon 6975P-C).", "Our DFT code, r²SCAN DFPT Γ-point phonons, permittivity and Born charges with their ground state (18 atoms, 60 k-points, further k-points of its own for the field's response): 24 s on 16 vCPUs (AMD EPYC).", "pydefect, finite-size charge corrections, 16 runs: 2 to 4 s each on 4 vCPUs, summing to 39 s.", "Its runs, timed or not, include those on the perfect crystal, and the semilocal search for the defect's structures."]}}